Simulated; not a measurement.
{"formula": "RbBr", "space_group": "Fm-3m", "property": "the optical frequencies, with the atoms that move in each", "method": {"name": "lattice dynamics at Γ, starting from the crystal as relaxed in B3LYP", "program": "our DFT code", "run_in": "B3LYP", "as_run": ["Our DFT code calculated the vibrations at Γ by perturbation theory in B3LYP, for the relaxed crystal."], "in_general": "The harmonic frequencies at the zone centre of the primitive cell are calculated in the ground state's own method and magnetic order, for a metal or an insulator. They leave out the longitudinal shift, anharmonicity and the rest of the zone, so they can't show that a crystal is stable. Against 15 or more crystals' measurements, r²SCAN's and HSE06's highest frequency was typically 2 or 3% off, more if soft. Our DFT code gives the force constants, or VASP the forces on displaced atoms, from which our own scripts take them. The scripts impose the crystal's symmetry and the acoustic sum rule, and find the modes."}, "notes": ["Our DFT code calculated the vibrations at Γ by perturbation theory in B3LYP, for the relaxed crystal."], "structure": {"cell": {"a": 7.07}, "sites": [["Rb", "4a", 0, 0, 0], ["Br", "4b", 0.5, 0.5, 0.5]], "relaxed_in": "B3LYP", "starting_structure": "a measured one from the Crystallography Open Database"}, "values": {"lowest_optical_vibration_at_Γ_in_cm⁻¹": 75, "highest_vibration_at_Γ_without_the_longitudinal_shift_in_cm⁻¹": 75}, "notes_on_the_results": {"notes": ["Optical vibrations at Γ in cm⁻¹: 75 (×3). Its kinetic energy is 52% Br and 48% Rb. In a polar crystal these are the transverse frequencies.", "Each element's frequency in cm⁻¹, if one of its atoms moved in every primitive cell, all in step, with the other atoms held, as a root mean square over sites and directions: Rb 52 and Br 54. The root mean square of all the frequencies at Γ, with the three acoustic ones as zero, is 53 cm⁻¹."]}, "run_times": {"this_calculation": ["Our DFT code, B3LYP DFPT Γ-point phonons with their ground state (2 atoms, 5×5×5 k-mesh): 14 s on 16 vCPUs (Intel Xeon)."]}}